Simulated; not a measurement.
{"formula": "ZrO2", "space_group": "P4_2/nmc", "property": "point defect", "of": {"defect": "interstitial Mo"}, "method": {"name": "r²SCAN supercell at one k-point, searched from several starting structures in PBEsol, corrected for its size, and set against HSE06's band edges, with the energies of the states that are stable or nearly so from a larger supercell of 144 atoms", "program": "VASP 6.6.1, with our DFT code for the band edges and the permittivity, and pydefect 0.10.1 for the correction", "known_error": "Twenty-nine levels of Ti to Cu, nearly all in tetrahedral semiconductors, were 0.2 eV from measured ones on average, but both in gaps of over 3.5 eV were 0.8 too high; formation energies were 0.5 eV off for Schottky and Frenkel pairs, nearly all in halides, and a like calculation of neutral oxygen vacancies was 0.8 eV off; those tests had no larger supercell and no 4d or 5d guest."}, "notes": ["Charges from +6 to +2 were calculated, in a supercell of 60 atoms whose images lie 9.6 Å apart. There, at one mean-value k-point, away from Γ, VASP relaxed 13 defect structures with PBEsol, and then, with r²SCAN, the best at each charge that the defect held. A relaxation stops, often at its first step in the second functional, once it is predicted to gain under 4 meV more in the first or 8 meV in the second, and that gain is counted. One that runs out of steps may have up to 50 meV left. The size correction (after Kumagai and Oba) uses a static permittivity of 18 to 75 by axis.", "The remaining notes are on the crystal's structure and ground state.", "The gap in r²SCAN is typically 20 to 30% too narrow, by our tests."], "caution": "Some of these results are doubtful; see the notes after them.", "structure": {"origin_choice": 2, "cell": {"a": 3.601, "c": 5.228}, "sites": [["Zr", "2a", 0.75, 0.25, 0.75], ["O", "4d", 0.25, 0.25, 0.0532]], "relaxed_in": "r²SCAN", "starting_structure": "a calculated one from the Materials Project"}, "values": {"host_band_gap_eV": 5.71, "stable_charges": [6, 5, 3, 2, 1], "further_charges_may_be_stable": true, "transition_levels": [{"charges": "+6/+5", "above_valence_band_eV": 2.15, "below_conduction_band_eV": 3.56}, {"charges": "+5/+3", "above_valence_band_eV": 2.49, "below_conduction_band_eV": 3.22}, {"charges": "+3/+2", "above_valence_band_eV": 2.65, "below_conduction_band_eV": 3.06}, {"charges": "+2/+1", "above_valence_band_eV": null, "below_conduction_band_eV": null}], "formation_energy_with_fermi_level_at_valence_band_top_eV": {"+6": -13.13, "+5": -10.98, "+4": -8.4, "+3": -6.0, "+2": -3.35, "+1": null}, "formation_energy_with_fermi_level_in_mid_gap_eV": 2.36, "growth_for_these_energies": {"favours_the_defect": "most", "chemical_potentials_from_elements_at_0_K_eV": {"Mo": 0.0}, "in_equilibrium_with": ["elemental Mo"]}, "unpaired_electrons": {"+6": 0, "+5": 1, "+3": 1, "+2": 0}, "capture_of_a_carrier": {"charge_before": 3, "captures": "electron", "zero_phonon_line_eV": 3.06, "relaxation_energy_eV": 0.75, "mean_phonon_energy_meV": 61, "huang_rhys_factor": 12.3, "classical_barrier_to_nonradiative_capture_eV": 1.76, "emission_peak_if_radiative_eV": 2.3, "emission_width_at_300_K_eV": 0.56}}, "ground_state": {"method": "r²SCAN", "program": "our DFT code", "energy_above_hull_meV_per_atom": 27, "magnetic_order": "none"}, "notes_on_the_results": {"notes": ["Aligned by the mean electrostatic potential, HSE06's valence-band top lies 0.73 eV below r²SCAN's, and its conduction-band bottom 0.39 eV above r²SCAN's, whose gap is 4.59 eV with the supercell's settings. Unless it is said below, a deep level stays put while those edges move, so its depth changes by that edge's shift.", "With r²SCAN, VASP also relaxed the states that are stable or nearly so in a larger supercell, of 144 atoms whose images lie 12.7 Å apart, and corrected them likewise. That changed their energies by −1.11 eV at +6, −0.71 eV at +5, −0.06 eV at +4, −0.07 eV at +3 and 0.00 eV at +2. The results include those changes, while the structures, the relaxation that follows a capture and any other state's energy are the first cell's. Counting from the valence-band top, the first cell alone gave (+6/+5) at 1.75 eV; (+5/+4) at 1.93 eV; (+4/+3) at 2.41 eV; (+3/+2) at 2.58 eV; (+2/+1) not settled; (+1/0) not settled. A still larger cell might move (+6/+5) and (+5/+3) by up to as much again, either way.", "The level (+5/+3) takes more than one electron at once, but there the charge +4 lies 0.09 eV higher, so near that a negative U isn't shown. The level (+2/+1) isn't settled: at a charge of +1, its electron might trap itself in so polar a crystal, and no distortion that would trap it was calculated. It isn't known whether the defect can turn negative.", "At a charge of +3, with one unpaired electron and 73% of the atoms' spin on one Mo, it has 8 O at 2.09 to 2.24 Å. At a charge of +5, with one unpaired electron and 71% of the atoms' spin on one Mo, it has 8 O at 1.90 to 2.32 Å. At a charge of +2, it has 8 O at 2.12 to 2.26 Å. At a charge of +6, it has 5 O at 1.84 to 2.22 Å.", "At a charge of +3 the defect can capture an electron from the conduction-band bottom, which frees 3.06 eV. The atoms then move, by 2.0 amu^½ Å in mass-weighted distance, and give 0.75 eV to phonons, so the emission peaks at 2.30 eV. Of that relaxation, 0.35 eV is the correction for the cell's size, mostly for the ions' polarisation beyond it. The motion and its forces are only those within the cell. By the forces that set off that motion, the phonons' mean energy is 61 meV, and so the Huang–Rhys factor is 12. That makes the band 0.51 eV wide at half its height in the cold, and 0.56 eV at 300 K. The two states' parabolas cross 1.8 eV up, which is the classical barrier to capture without light. Any error in HSE06's gap passes into these energies. Stiff modes rule the phonons' mean energy, so the Huang–Rhys factor is a lower bound. This isn't the light of a transition within Mo's own d or f shells, which wasn't calculated. In our tests in GaN, this method's emission peaks were 0.15 to 0.9 eV too low.", "Where Mo has a partly filled d or f shell, its levels are less sure, since r²SCAN misplaces such a shell. At a charge of +6 the correction for the cell's size is 4.2 eV. It takes the charge as a point, and hasn't been tested here at so high a charge, so what rests on that state is less sure than usual.", "These further numbers aren't settled. With a calculated band mass of 0.84 free-electron masses, a hydrogen-like model would bind the electron at a charge of +1 by roughly 0.021 eV.", "Whether a charge more negative than +1 is stable isn't known, since that turns on an energy that this method can't give.", "These numbers aren't settled, and are only for information. With the Fermi level at the valence-band top, the formation energy came out at 2.34 eV or less at a charge of +1 and 8.04 eV or less at 0. A bound isn't a run's energy, but that of the next charge with a weakly bound carrier added.", "With the Fermi level less than 2.20 eV above the valence-band top its energy is below zero, so it would form until it had pushed the Fermi level back.", "The size correction reaches 4.2 eV in the first supercell, so the energy at a charge of +6, +5, +4 and +3 is less sure. Each charge's spin was chosen at a k-point that splits degenerate levels, and in PBEsol unless another came close there, so a higher one may be the true one. Only its likeliest places were calculated, so a lower one may have been missed. Only the nearest neighbours are listed, so longer bonds may be left out. HSE06 often makes so wide a gap too narrow, by a few tenths of an eV or, in the widest, by over 2 eV, so levels may lie further from one edge or both than is given, and one just inside the true gap may be missed. The edges' error also passes into the formation energies of charged states, and of those with a shallow or localised carrier.", "This defect has no settled list of stable charges in HSE06, so the functionals aren't compared on those, or on whether it has donor or acceptor levels. Of the levels that can be compared, (+6/+5) differs most: r²SCAN and HSE06 put it 38% and 36% of the way up their gaps, and differ by 2% of the gap. Levels that aren't settled in r²SCAN or HSE06 are left out of this comparison, and the functionals may differ more on those. These results aren't independent: the hybrid starts from r²SCAN's structures and spins and tries no other charge, and r²SCAN takes HSE06's band edges. The defect wasn't calculated in DD-RSH-CAM.", "Across a series of dopants between the atoms in this crystal, r²SCAN, HSE06 and DD-RSH-CAM mostly agree on the trend of the levels that all three give as values. Among 11 dopants, 33 pairs of those levels have the same charges and lie at least 5% of the gap apart in some functional, and all three put 28 of these pairs in the same order. That leaves out any level that one of them doesn't settle, on which they may agree less. On whether a dopant can turn positive, negative, both or neither anywhere in the gap, they agree for 10 of the 11 whose stable charges all three give.", "The remaining notes are on the crystal's structure and ground state.", "The crystal lies 27 meV per atom above another structure of this formula, a measured one (COD 2300296) in space group P2_1/c."]}, "run_times": {"this_property": ["Our DFT code, r²SCAN single point (6 atoms, 150 k-points): 6 s on 4 vCPUs (Intel Xeon).", "Our DFT code, HSE06 single point with band energies (6 atoms, 72 k-points, bands at 4 k-points): 11 s on 16 vCPUs (AMD EPYC).", "Our DFT code, r²SCAN single point with band energies (6 atoms, 256 k-points, bands at 4 k-points): 9 s on 4 vCPUs (Intel Xeon).", "Our DFT code, r²SCAN DFPT Γ-point phonons, permittivity and Born charges with their ground state (6 atoms, 150 k-points, further k-points of its own for the field's response): 19 s on 4 vCPUs (AMD EPYC).", "pydefect, finite-size charge corrections, 25 runs: 2 to 4 s each on 4 vCPUs (AMD EPYC), summing to 71 s.", "Its runs, timed or not, include those on the perfect crystal, and any on an element, but not those behind its hull of competing phases."]}}